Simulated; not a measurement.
{"formula": "K5AuAs2", "space_group": "P6_3/mmc", "property": "Bader charges", "method": {"name": "r²SCAN+rVV10, with Bader's analysis of the density", "program": "our DFT code", "known_error": "In our tests on over 100 crystals, our DFT code's and VASP's mean charges of an element differed by 0.01 e in the median, and by about 0.3 e at most, in perchlorates, where our DFT code's match a calculation with all the electrons."}, "notes": ["A Bader charge is not an oxidation state: in a salt it's usually smaller, and in an alloy it also counts how the atoms share the space.", "Our own script averages the atoms' charges, and gives any maximum of the density on a bond between two like atoms of a non-metal or metalloid to those atoms.", "The values leave out spin–orbit coupling."], "caution": "The crystal's structure or ground state is in some doubt; see the notes after the results.", "values": {"mean_charges_e": {"K": 0.73, "Au": -0.8, "As": -1.43}, "mean_basin_volumes_Å3": {"K": 25.1, "Au": 37.5, "As": 51.6}}, "structure": {"cell": {"a": 5.676, "c": 19.194}, "sites": [["K", "2c", "1/3", "2/3", 0.25], ["K", "4e", 0, 0, 0.1484], ["K", "4f", "1/3", "2/3", 0.0494], ["Au", "2d", "1/3", "2/3", 0.75], ["As", "4f", "1/3", "2/3", 0.6207]], "relaxed_in": "r²SCAN+rVV10", "starting_structure": "a measured one from the Crystallography Open Database"}, "ground_state": {"method": "r²SCAN+rVV10", "program": "our DFT code", "energy_above_hull_meV_per_atom": 0, "magnetic_order": "none"}, "notes_on_the_results": {"notes": ["The remaining notes are on the crystal's structure and ground state.", "At its size, the gap in r²SCAN+rVV10 is typically 20 to 40% too narrow, by our tests, and can be under half the real one."]}, "run_times": {"this_property": ["Our DFT code, r²SCAN+rVV10 single point with Bader charges (16 atoms, 98 k-points): 33 s on 4 vCPUs (AMD EPYC)."]}}